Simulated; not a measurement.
{"material": "amorphous La₄₂Sc₂₉Al₁₆Hf₁₃ oxynitride with 12% N", "family": "amorphous high-κ oxides", "design": {"base": "La", "second": "Hf", "second_percent": 13, "third": "Sc", "third_percent": 29, "fourth": "Al", "fourth_percent": 16, "nitrogen": 12}, "nominal_atomic_percent": {"Al": 6.46, "Hf": 5.25, "La": 16.96, "N": 7.15, "O": 52.46, "Sc": 11.71}, "method": "The learned potential PET-MAD-S 1.6 cooled 6 melts of about 99 atoms (starting temperature 3600 to 4000 K) at 78 to 89 K/ps, with its pressure corrected to DFT's, to 45% of their starting temperature, and then to 300 K in a few ps. r²SCAN+rVV10 then relaxed each glass's atoms and volume at 0 K. Springs kept the hot anions from pairing. So fast a quench leaves more disorder than a real glass has, and the composition may really crystallise or unmix. VASP then calculated the cells in r²SCAN+rVV10 at one k-point, without spin. A cell counts as relaxed if no force is over 0.15 eV/Å. A learned potential proposes how the ions follow a strain or a field, and directions in which it slides are pinned. That can leave one cell's modulus a fifth too high. The moduli are Voigt's averages, an upper bound. Neighbours are counted within 1.32 times the cation's usual distance to its three nearest anions, and their means are over the cations. The mean bond length averages each kind of bond's median. The formation energy is from the elements' crystals and molecules, whose runs had their own cutoff and k-meshes, with no correction. The electrons' responses are plain r²SCAN's. The spectrum is of independent electrons on a finer mesh, with the empty bands raised by HSE06's shift. Tauc's line is fitted where α is 30,000 to 200,000 per cm, and no gap is given where it ends well below the cells' lowest transitions. The index is at 633 nm, from ε∞ in a finite field, with that spectrum's dispersion.", "check_against_measurements": {"summary": "Against measurements on dense films and bulk glasses of oxides and oxynitrides, this method's mean error, and its root-mean-square error in a change, were: density 1% low and 5% (45 cases); Young's modulus 18% low and 21% (29 cases); index 1% high and 3% (34 cases); dielectric constant κ 3% low and 37% (76 cases); Tauc gap 13% low and 23% (31 cases, and 1 with no value). Over amorphous materials of all sorts, they were 1% high and 2% for 50 bond lengths, and 1% high and 13% for 53 coordination numbers. No formation energy or thermal conductivity was compared.", "properties": {"density": {"bar": "met", "least_change_taken_as_resolved": "12%"}, "Young's modulus": {"bar": "missed, with an error in a change of 21% (23% among films), against a bar of 11% and 64% for predicting no change", "least_change_taken_as_resolved": "26%"}, "refractive index": {"bar": "missed, with an error in a change of 4.1% among films, against a bar of 3.5% and 19% for predicting no change", "least_change_taken_as_resolved": "7%"}, "dielectric constant κ": {"bar": "missed, with an error in a change of 37% (45% among films), against a bar of 15% and 90% for predicting no change", "least_change_taken_as_resolved": "57%"}, "Tauc gap": {"bar": "missed, with an error in a change of 23%, against a bar of 9% and 39% for predicting no change", "least_change_taken_as_resolved": "26%"}, "mean bond length": {"bar": "missed, with an error in a change of 2.7% among films, against a bar of 2% and 22% for predicting no change", "least_change_taken_as_resolved": "4%"}, "mean coordination number": {"bar": "missed, with an error in a change of 13% (15% among films), against a bar of 10% and 69% for predicting no change", "least_change_taken_as_resolved": "17%"}}}, "known_limit": "In the comparison with measurements, five of nine films with much La or Zr had a calculated κ of 1.6 to 1.8 times the measured one, though two of LaLuO₃ had a third too little. So a rise in κ that comes from adding either may not be real.", "density_g_per_cm3": {"mean": 5.658, "standard_error": 0.051, "cells": 6}, "youngs_modulus_gpa": {"mean": 104.451, "standard_error": 4.924, "cells": 6}, "refractive_index": {"mean": 2.092, "standard_error": 0.011, "cells": 4}, "static_dielectric_constant": {"mean": 20.048, "standard_error": 0.532, "cells": 4}, "tauc_gap_ev": {"mean": 3.959, "standard_error": 0.057, "cells": 4}, "mean_coordination": {"mean": 5.762, "standard_error": 0.063, "cells": 6}, "mean_bond_length_angstrom": {"mean": 2.26, "standard_error": 0.005, "cells": 6}, "formation_energy_ev_per_atom": {"mean": -3.397, "standard_error": 0.008, "cells": 6}, "reuss_lower_bound_on_youngs_modulus_gpa": 95.667, "neighbours": {"Al": {"N": {"number": 0.526, "median_distance_angstrom": 1.854}, "O": {"number": 3.526, "median_distance_angstrom": 1.775}}, "Hf": {"N": {"number": 1.129, "median_distance_angstrom": 2.072}, "O": {"number": 4.452, "median_distance_angstrom": 2.091}}, "La": {"N": {"number": 0.73, "median_distance_angstrom": 2.503}, "O": {"number": 6.03, "median_distance_angstrom": 2.501}}, "N": {"Al": {"number": 0.476, "median_distance_angstrom": 1.854}, "Hf": {"number": 0.833, "median_distance_angstrom": 2.072}, "La": {"number": 1.738, "median_distance_angstrom": 2.503}, "Sc": {"number": 1.143, "median_distance_angstrom": 2.132}}, "O": {"Al": {"number": 0.431, "median_distance_angstrom": 1.775}, "Hf": {"number": 0.444, "median_distance_angstrom": 2.091}, "La": {"number": 1.939, "median_distance_angstrom": 2.501}, "Sc": {"number": 1.048, "median_distance_angstrom": 2.094}}, "Sc": {"N": {"number": 0.686, "median_distance_angstrom": 2.132}, "O": {"number": 4.657, "median_distance_angstrom": 2.094}}}, "spectrum": {"note": "Near and below the gap it includes the defect states that so fast a quench leaves.", "photon_energy_ev": [3.0, 3.5, 4.0, 4.5, 5.0, 5.5, 6.0, 6.5, 7.0], "epsilon_2": [0.0, 0.0, 0.042, 0.289, 0.921, 1.683, 2.471, 3.327, 4.215]}, "notes_on_the_results": {"remarks": ["HSE06's highest filled and lowest empty levels at Γ, which may be a defect's, lie 3.59, 3.92, 3.65, 4.00 eV apart in the cells. It puts the six levels on each side of the gap 0.93 eV further apart, on average, than r²SCAN does.", "Tauc's line is fitted to the cells' mean r²SCAN spectrum of independent electrons, raised by that much, where α is 30,000 to 200,000 cm⁻¹. α first reaches 10,000 cm⁻¹ at 4.25 eV and 100,000 cm⁻¹ at 5.05 eV.", "The cells' own indices are 2.082, 2.068, 2.120, 2.097, and those cells' mean density is 5.615 g/cm³."]}, "run_times": ["melt and quench on the learned potential PET-MAD-S 1.6 (with VASP's single points, to correct its pressure), 6 runs (97 to 99 atoms): 3,823 to 11,311 s each on 4 vCPUs (AMD EPYC, Intel Xeon).", "r²SCAN+rVV10 relaxation in VASP, 6 runs (97 to 99 atoms): 621 to 2,097 s each on 16 vCPUs (AMD EPYC, Intel Xeon).", "r²SCAN response to a field in VASP, 4 runs (97 to 99 atoms): 3,315 to 4,180 s each on 16 vCPUs (AMD EPYC).", "r²SCAN+rVV10 force constants in VASP, 4 runs (97 to 99 atoms): 932 to 1,334 s each on 16 vCPUs (AMD EPYC).", "r²SCAN+rVV10 elastic constants in VASP, 6 runs (97 to 99 atoms): 947 to 3,974 s each on 16 vCPUs (AMD EPYC, Intel Xeon).", "HSE06 levels in VASP, 4 runs (97 to 99 atoms): 281 to 511 s each on 16 vCPUs (AMD EPYC, Intel Xeon).", "r²SCAN optical spectrum in VASP, 4 runs (97 to 99 atoms): 936 to 1,893 s each on 16 vCPUs (AMD EPYC, Intel Xeon)."]}